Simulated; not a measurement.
{"formula": "ZnV2O6", "space_group": "P-1", "property": "lattice thermal conductivity", "of": {"temperature_K": 300}, "method": {"name": "the phonons' Boltzmann equation with three-phonon, four-phonon and isotope scattering, and wave-like tunnelling between branches, on forces from r²SCAN", "program": "The DFT code, phono3py 4.13 and FourPhonon 1.3, with our own scripts for the force constants", "known_error": "In our test of r²SCAN near 300 K on 44 crystals that are bonded in three dimensions, it lay typically 13% above single crystals' measured values and 50% above polycrystals', and one in ten was off by a factor of 2."}, "notes": ["The crystal is taken as perfectly ordered, and any mixing of its elements on one kind of site, as in a solid solution, would usually lower the conductivity, and greatly if their masses differ widely.", "The conductivity is a mean over directions, for the perfect lattice as it is at 0 K, whether or not that survives to this temperature.", "The force constants were fitted to the forces in 142 randomly displaced supercells, with Born charges found by perturbation theory with r²SCAN.", "The strongest bonds set the cubic forces' share, which says little of a loosely held atom.", "The carriers' medians are weighted by the heat that each mode carries, and that of the free path needn't be the product of the other two. These medians follow whichever modes still carry the heat, so more scattering can raise them.", "Branches are counted from the lowest at each wavevector.", "The phonons' mesh has 225 wavevectors, and a listed mode's share of the heat is that of all its equivalent wavevectors together. The modes nearest Γ also stand for the longer waves that the mesh misses, so their shares, and those of the lowest frequencies, depend on the mesh.", "Tunnelling between branches is in the conductivity, and is left out of the shares of the heat and of the medians.", "An element's sites are numbered in the order in which the structure lists them.", "Wavevectors q are in the reciprocal axes of the conventional cell.", "The remaining notes are on the crystal's structure and ground state.", "In our tests on thirteen oxides of pentavalent V, the gap in r²SCAN was from 13% narrower than the measured one to 30% wider, and more often wider."], "structure": {"cell": {"a": 4.829, "b": 7.187, "c": 8.883, "alpha": 102.28, "beta": 90.15, "gamma": 93.1}, "sites": [["Zn", "1a", 0, 0, 0], ["Zn", "2i", 0.0208, 0.023, 0.6688], ["V", "2i", 0.1233, 0.5836, 0.7632], ["V", "2i", 0.4552, 0.7126, 0.1064], ["V", "2i", 0.4575, 0.7132, 0.471], ["O", "2i", 0.1074, 0.8222, 0.8003], ["O", "2i", 0.1687, 0.8431, 0.1407], ["O", "2i", 0.1714, 0.8452, 0.4821], ["O", "2i", 0.1936, 0.521, 0.2534], ["O", "2i", 0.3018, 0.5286, 0.9228], ["O", "2i", 0.301, 0.5264, 0.5856], ["O", "2i", 0.3459, 0.1666, 0.3936], ["O", "2i", 0.3493, 0.1651, 0.9878], ["O", "2i", 0.3722, 0.2205, 0.7013]], "relaxed_in": "r²SCAN", "starting_structure": "a calculated one from the Open Quantum Materials Database"}, "values": {"conductivity_W_per_m_K": 3.3, "conductivity_by_axis_W_per_m_K": {"a": 3.2, "b": 3.2, "c": 3.5}, "principal_conductivities_W_per_m_K": [2.5, 3.5, 3.9], "isotopically_pure_conductivity_W_per_m_K": 3.3, "conductivity_in_100_nm_grains_W_per_m_K": 2.7, "conductivity_by_axis_within_one_100_nm_grain_W_per_m_K": {"a": 2.6, "b": 2.5, "c": 2.9}, "frequency_below_which_heat_is_carried_in_100_nm_grains_cm-1": {"50%": 73, "90%": 325}, "percent_of_heat_by_the_lowest_three_branches_in_100_nm_grains": 63, "lattice_thermal_diffusivity_mm2_per_s": 1.2, "isochoric_heat_capacity_MJ_per_m3_K": 2.72, "heat_carriers": {"median_free_path_nm": 19, "median_speed_km_per_s": 3.2, "median_lifetime_ps": 5.5, "percent_of_heat_capacity_that_carries_half_the_heat": 0.63}, "frequency_below_which_heat_is_carried_cm-1": {"50%": 63, "90%": 262}, "percent_of_heat_by_frequency_cm-1": {"0 to 50": 35, "50 to 100": 39, "100 to 150": 8, "150 to 200": 5, "200 to 250": 3, "250 to 300": 2, "300 to 350": 2, "350 to 400": 1, "400 to 450": 1, "450 to 500": 0, "over 500": 5}, "percent_of_heat_by_branch": {"1": 21, "2": 28, "3": 22, "4": 3, "5": 2, "6": 2, "7 to 81": 23}, "modes_that_carry_the_most_heat": [{"branch": 3, "at": "q = (0, 1/5, 0)", "equivalent_wavevectors": 2, "frequency_cm-1": 62, "speed_km_per_s": 6.4, "lifetime_ps": 11, "percent_of_heat": 4.3}, {"branch": 3, "at": "q = (0, 0, 1/5)", "equivalent_wavevectors": 2, "frequency_cm-1": 48, "speed_km_per_s": 6.0, "lifetime_ps": 15, "percent_of_heat": 4.2}, {"branch": 3, "at": "q = (1/9, 0, 0)", "equivalent_wavevectors": 2, "frequency_cm-1": 46, "speed_km_per_s": 5.9, "lifetime_ps": 13, "percent_of_heat": 3.4}, {"branch": 2, "at": "q = (0, 0, 1/5)", "equivalent_wavevectors": 2, "frequency_cm-1": 30, "speed_km_per_s": 3.9, "lifetime_ps": 24, "percent_of_heat": 2.7}, {"branch": 1, "at": "q = (1/9, −1/5, 0)", "equivalent_wavevectors": 2, "frequency_cm-1": 41, "speed_km_per_s": 3.4, "lifetime_ps": 29, "percent_of_heat": 2.7}, {"branch": 2, "at": "q = (1/9, 0, 0)", "equivalent_wavevectors": 2, "frequency_cm-1": 26, "speed_km_per_s": 3.5, "lifetime_ps": 21, "percent_of_heat": 2.0}, {"branch": 2, "at": "q = (0, 1/5, −1/5)", "equivalent_wavevectors": 2, "frequency_cm-1": 39, "speed_km_per_s": 3.5, "lifetime_ps": 18, "percent_of_heat": 1.9}, {"branch": 2, "at": "q = (0, 1/5, 0)", "equivalent_wavevectors": 2, "frequency_cm-1": 33, "speed_km_per_s": 3.5, "lifetime_ps": 15, "percent_of_heat": 1.8}], "heat_capacity_weighted_anharmonic_linewidth_percent_of_frequency": 2.8, "cubic_forces_at_classical_thermal_displacements_percent_of_harmonic": 15, "four_phonon_percent_of_heat_carrying_phonons_scattering": 8, "tunnelling_percent_of_conductivity": 19}, "ground_state": {"method": "r²SCAN", "program": "dft", "energy_above_hull_meV_per_atom": 10, "magnetic_order": "none"}, "notes_on_the_results": {"notes": ["The direction of the lowest principal value lies 43° from the normal to a and c.", "The conductivity would be 8% higher without four-phonon scattering, and unchanged in the relaxation-time approximation.", "Our own correction for the longest sound waves, which phono3py's mesh samples poorly, gives 15% of the conductivity.", "The grains' walls are taken to scatter every phonon. The conductivity in grains includes 0.63 W/(m K) of tunnelling, which was calculated again with the walls' scattering added to the modes' widths. The values by axis within one grain include tunnelling.", "Tunnelling isn't calculated again for the mean values without four-phonon scattering and with one isotope of each element, but is held at 0.63 W/(m K).", "By the fitted force constants, the lowest optical mode at Γ is 87 cm⁻¹, with 50% of its kinetic energy on Zn (32% on Zn1 and 18% on Zn2), 26% on V (14% on V2 and 10% on V3) and 24% on O; and the lowest mode of the waves that double the cell, at q = (0, 1/2, 0), is 56 cm⁻¹, moving the atoms mostly along a, with 41% of its kinetic energy on Zn (27% on Zn2 and 14% on Zn1), 30% on V (16% on V2 and 13% on V3) and 29% on O. A mode can be low because its atoms are heavy, so these shares needn't show which atom is held most loosely.", "A separate calculation of its harmonic spectrum, by frozen waves, found no imaginary mode at its own wavevectors."]}, "run_times": {"this_property": ["Drawing of randomly displaced supercells: 6 s on 4 vCPUs (AMD EPYC).", "r²SCAN single point, 146 runs: from 5 s (81 atoms, 4 k-points) to 39 s (135 atoms, 4 k-points) on 16 vCPUs, summing to 28 min.", "r²SCAN DFPT permittivity and Born charges with their ground state (27 atoms, 60 k-points, further k-points of its own for the field's response): 21 s on 16 vCPUs (AMD EPYC).", "phono3py and FourPhonon, phonon Boltzmann transport with three-phonon scattering and randomly sampled four-phonon processes, after a fit of force constants to given forces (27 atoms, 225 three-phonon q-points): 30 min on 16 vCPUs (AMD EPYC).", "Together these used 16 vCPU-hours."]}}